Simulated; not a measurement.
{"formula": "K3PaTa2O9", "space_group": "P-3m1", "property": "spin–orbit splittings at the band edges", "method": {"name": "r²SCAN with spin–orbit coupling", "program": "dft", "known_error": "In our tests on 11 semiconductors with no atom heavier than tellurium, r²SCAN's split-off energies were typically 5% under the measured ones (in Carrier and Wei, arXiv:cond-mat/0403409), while its gaps are usually too narrow, and its spin splittings have had only one test against measurement (Sakano et al., arXiv:1205.3005)."}, "notes": ["The bands, and so the gap, were made self-consistent with spin–orbit coupling, with no atom moved.", "The crystal has an inversion, which with time reversal keeps every level twofold, so no band's spins are split.", "The remaining notes are on the crystal's structure and ground state.", "Few compounds of Pa have been made, so a missing competing phase is likelier than usual.", "Where empty 5f levels set the gap, that in r²SCAN can be far narrower than a hybrid functional's, and we haven't tested it against measurement.", "With spin–orbit coupling a gap in r²SCAN is usually too narrow, so it needn't be nearer the real one than the gap without."], "caution": "Some of these results are doubtful; see the notes after them.", "structure": {"cell": {"a": 5.807, "c": 7.142}, "sites": [["K", "1a", 0, 0, 0], ["K", "2d", "1/3", "2/3", 0.3303], ["Pa", "1b", 0, 0, 0.5], ["Ta", "2d", "1/3", "2/3", 0.8443], ["O", "3e", 0.5, 0, 0], ["O", "6i", 0.1744, 0.8256, 0.6794]], "relaxed_in": "r²SCAN", "starting_structure": "a calculated one from the Alexandria database"}, "values": {"r²SCAN_gap_without_the_coupling_eV": 3.39, "r²SCAN_gap_with_the_coupling_eV": 3.25, "valence_top_at": "A", "conduction_bottom_at": "Γ", "valence_spin_splitting_meV": 0, "valence_spin_splitting_coefficient_α_eV_Å": 0, "conduction_spin_splitting_meV": 0, "conduction_spin_splitting_coefficient_α_eV_Å": 0}, "ground_state": {"method": "r²SCAN", "program": "dft", "energy_above_hull_meV_per_atom": 11, "magnetic_order": "none"}, "notes_on_the_results": {"notes": ["Without the coupling, the valence edge at A has three levels within 2.0 meV. With it, the second pair of levels there lies 1.5 meV lower than the first, and the third 19 meV lower. The closest fit to one threefold level has a split-off energy of 18 meV. That doesn't count as a value, since unrelated levels can fit so small an energy by chance.", "Without the coupling, the conduction edge at Γ has three levels within 19 meV. With it, the second pair of levels there lies 18 meV higher than the first, and the third 316 meV higher. The closest fit to one threefold level has a split-off energy of 307 meV, with the reverse of the coupling's sign in p orbitals. That doesn't count as a value, since they may be unrelated f levels of Pa."]}, "run_times": {"this_property": ["r²SCAN+SOC single point with band energies (15 atoms, 4×4×4 k-mesh, with a search for the band edges over many further k-points): 9 s on 16 vCPUs (Intel Xeon)."]}}